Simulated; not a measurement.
{"formula": "Sr3Au4As2", "space_group": "C2/m", "property": "plasma frequency and Fermi velocity", "method": {"name": "r²SCAN+rVV10", "program": "The DFT code and BoltzTraP2 26.3.1", "known_error": "In our tests on 28 metals, its plasma frequencies missed the measured ones by 13% in the median and were mostly too high, most of all in the magnets Fe and FeSn, at 1.7 and 2.6 times the measured."}, "notes": ["BoltzTraP2 interpolated the bands from 746 irreducible k-points. The sums over the Fermi surface are at 300 K, without spin–orbit coupling. The plasma frequency is Drude's, unscreened. All electrons are taken to have one mean free path λ, which isn't calculated. Correlations that make electrons heavier are left out."], "values": {"plasma_frequency_eV": 3.55, "rms_fermi_velocity_1e5_m_per_s": 7.97, "resistivity_times_mean_free_path_1e-16_ohm_m2": 32.0, "lowest_plasma_frequency_eV": 0.63, "highest_plasma_frequency_eV": 4.48, "resistivity_times_mean_free_path_along_best_axis_1e-16_ohm_m2": 19.8, "resistivity_times_mean_free_path_along_worst_axis_1e-16_ohm_m2": 883}, "structure": {"cell": {"a": 11.4, "b": 4.518, "c": 8.96, "beta": 107.21}, "sites": [["Sr", "2a", 0, 0, 0], ["Sr", "4i", 0.3337, 0, 0.3379], ["Au", "4i", 0.0538, 0, 0.381], ["Au", "4i", 0.2799, 0, 0.9352], ["As", "4i", 0.393, 0, 0.7209]], "relaxed_in": "r²SCAN+rVV10", "starting_structure": "a calculated one from the Alexandria database"}, "ground_state": {"method": "r²SCAN+rVV10", "program": "dft", "energy_above_hull_meV_per_atom": 25, "magnetic_order": "none"}, "notes_on_the_results": {"notes": ["The plasma frequency is 4.48 eV at 14° from [10−1], 4.17 along b and 0.63 along [101], with a root mean square of 3.55. On their own k-mesh, these sums have 0.19 states per eV and atom at the Fermi level.", "The resistivity times λ is 19.8 × 10⁻¹⁶ Ω m² at 14° from [10−1], 23.7 along b and 883 along [101], with a harmonic mean of 32.0."]}, "run_times": {"this_property": ["r²SCAN+rVV10 single point with band energies, 5 runs (9 atoms, 240 k-points): from 13 s (bands at 112 k-points) to 30 s (bands at 320 k-points) on 16 vCPUs (AMD EPYC), summing to 1.9 min.", "BoltzTraP2, band interpolation and Boltzmann transport, 3 runs (9 atoms, 3 bands): from 3 s (112 irreducible k-points) to 5 s (746 irreducible k-points) on 4 vCPUs (Intel Xeon), summing to 11 s.", "Together these used 30 vCPU-minutes."]}}